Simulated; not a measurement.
{"formula": "Ba2TmInSe5", "space_group": "Cmc2_1", "property": "surface energy and band edges", "of": {"face": "(0 1 0)", "termination": "Se, with InSe at 1.07 Å beneath it as cut"}, "method": {"name": "r²SCAN+rVV10 on a slab, with HSE06 for the band edges that are marked so", "program": "our DFT code", "known_error": "In our tests on ten faces, ionisation energies were on average 0.4 eV off in HSE06 and 0.8 in r²SCAN, and up to 1.1 and 1.7 too low (MgO), and seven faces' affinities 0.3 and 0.4 eV off on average, and up to 0.9 and 1.2; the surface energy is untested."}, "notes": ["The band edges are the crystal's own, and leave out the face's states in the gap.", "The cut isn't flat, but goes round some atoms.", "The cut breaks 10.6 Ba–Se (3.27 to 3.62 Å) bonds per nm², for the two new faces together.", "The band edges leave out the 4f levels of Tm, which may really lie in the gap and set the ionisation energy or the affinity.", "The slab is bare and stoichiometric. A learned potential (PET-OMat) chose its cut and starting positions, from which r²SCAN+rVV10 relaxed it, with its middle held. A reconstruction may have been missed.", "The remaining notes are on the crystal's structure and ground state.", "Tm is calculated as trivalent, with its 4f electrons held in the core, so their moment and levels are left out. Its PAW file is pslibrary's, regenerated with an added f projector that was set by agreement with VASP.", "Tm's empty 4f level may really lie below the conduction band, and narrow the gap.", "The gap in r²SCAN+rVV10 is typically 20 to 30% too narrow, by our tests."], "values": {"surface_energy_J_per_m2": 0.52, "ionisation_energy_eV": 6.0, "electron_affinity_eV": 4.37, "ionisation_energy_hse06_eV": 6.26, "electron_affinity_hse06_eV": 4.17, "gap_at_face_eV": 1.0, "filled_surface_states_above_valence_top_eV": 0.63, "tensile_surface_stress_averaged_over_directions_N_per_m": 0.4, "outer_atoms_move_out_from_slab_middle_A": {"Se": -0.02}}, "structure": {"cell": {"a": 4.24, "b": 18.746, "c": 13.303}, "sites": [["Ba", "4a", 0, 0.1178, 0], ["Ba", "4a", 0, 0.1334, 0.3689], ["Tm", "4a", 0, 0.2108, 0.6641], ["In", "4a", 0, 0.4478, 0.2445], ["Se", "4a", 0, 0.0515, 0.6304], ["Se", "4a", 0, 0.2911, 0.0268], ["Se", "4a", 0, 0.3119, 0.3108], ["Se", "4a", 0, 0.3551, 0.6816], ["Se", "4a", 0, 0.495, 0.9158]], "relaxed_in": "r²SCAN+rVV10", "starting_structure": "a calculated one from the Open Quantum Materials Database", "slab": {"atoms": 54, "thickness_A": 28.1, "surface_cell": {"a": 4.24, "b": 13.3, "gamma": 90.0}}}, "ground_state": {"method": "r²SCAN+rVV10", "program": "our DFT code", "energy_above_hull_meV_per_atom": 0, "magnetic_order_without_4f_moments": "none"}, "run_times": {"this_property": ["The learned potential PET-OMat, first guess at the structure, which DFT may not use (18 atoms): 10 s on 4 vCPUs (Intel Xeon).", "The learned potential PET-OMat, screening and relaxations of candidate slabs, 4 runs (at most 128 atoms): from 54 s (1 face) to 5.9 min (14 faces) on 16 vCPUs, summing to 9.8 min.", "Our DFT code, r²SCAN+rVV10 relaxation in a fixed cell, 4 runs (cell with vacuum): from 39 s (36 atoms, 8 k-points, 6 steps) to 6.2 min (144 atoms, 2 k-points, 7 steps) on 16 vCPUs, summing to 11 min.", "Our DFT code, r²SCAN+rVV10 single point, 11 runs: from 27 s (36 atoms, 10 k-points, cell with vacuum) to 4.7 min (36 atoms, 78 k-points, cell with vacuum) on 16 vCPUs, summing to 21 min.", "Our DFT code, r²SCAN+rVV10 single point, 5 runs: from 28 s (18 atoms, 30 k-points) to 76 s (36 atoms, 3 k-points, cell with vacuum) on 4 vCPUs, summing to 3.7 min.", "Our DFT code, r²SCAN+rVV10 single point with band energies, 2 runs (cell with vacuum): 2.3 min (54 atoms, 10 k-points, bands at 21 k-points) and 13 min (144 atoms, 4 k-points, bands at 9 k-points) on 16 vCPUs (AMD EPYC).", "Our DFT code, r²SCAN+rVV10 single point with band energies, 2 runs (18 atoms, 20 k-points, bands at 1 k-point): 20 to 21 s each on 4 vCPUs (AMD EPYC).", "Our DFT code, HSE06 single point, 2 runs: 1.7 min (18 atoms, 20 k-points) and 33 min (90 atoms, 1 k-point, cell with vacuum) on 32 vCPUs (Intel Xeon).", "Our DFT code, HSE06 single point (36 atoms, 3 k-points, cell with vacuum): 12 min on 16 vCPUs (AMD EPYC).", "Together these used 37 vCPU-hours.", "These runs were for 4 cuts of its faces together."]}}